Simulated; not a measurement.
{"formula": "BaCu2S2", "space_group": "I4/mmm", "property": "dielectric response", "method": {"name": "r²SCAN perturbation theory, at 0 K", "program": "dft", "known_error": "In our tests against measurements, in r²SCAN, electronic permittivities over 5, in transition metals' compounds, were typically 16% too high (12 crystals), and static ones from 20 to 40 were 16% off (20, mostly measured at room temperature)."}, "notes": ["In our tests on crystals that have gaps under 1.5 eV and no Pb or Bi, the electronic permittivity was up to 40% off.", "Our six compounds of Cu had electronic permittivities 15 to 38% too high.", "The indices and the reflectance, at normal incidence, hold well below the gap and above the vibrations, and the polarisability is by Clausius and Mossotti's relation. A single permittivity is a mean over directions, and the single index and the reflectance follow from the mean electronic permittivity. The principal indices are listed lowest first, and the birefringence is their spread.", "Tensors have x along a and y in the plane of a and b, and a Born tensor is that of the atom at its site's listed position, with a row for each direction of the field.", "The listed frequencies are harmonic, at Γ and transverse, with each degenerate set given once. Stability away from Γ wasn't calculated.", "The remaining notes are on the crystal's structure and ground state.", "A real form can lie above another if it is made at high pressure or temperature. DFT can also misrank two forms, as r²SCAN puts rutile above anatase, and hcp Co above bcc.", "r²SCAN puts Cu's and Ag's filled d levels too high, so such a compound's gap is typically 0.6 to 1.1 eV too narrow, and can close."], "caution": "Some of these results are doubtful; see the notes after them.", "structure": {"cell": {"a": 3.888, "c": 12.639}, "sites": [["Ba", "2a", 0, 0, 0], ["Cu", "4d", 0, 0.5, 0.25], ["S", "4e", 0, 0, 0.3599]], "relaxed_in": "r²SCAN", "starting_structure": "a calculated one from the Materials Project"}, "values": {"static_permittivity": 22.7, "electronic_permittivity": 8.38, "ionic_permittivity": 14.3, "refractive_index": 2.89, "principal_refractive_indices": [2.816, 2.933, 2.933], "birefringence": 0.117, "reflectance_below_the_gap": 0.237, "electronic_polarisability_Å3_per_formula_unit": 16.2, "static_permittivity_tensor": [[22.9, 0, 0], [0, 22.9, 0], [0, 0, 22.1]], "electronic_permittivity_tensor": [[8.6, 0, 0], [0, 8.6, 0], [0, 0, 7.93]], "born_charges_e": [{"site": "Ba", "mean": 3.47, "tensor": [[3.2, 0, 0], [0, 3.2, 0], [0, 0, 4.0]]}, {"site": "Cu", "mean": 0.79, "tensor": [[0.98, 0, 0], [0, 0.98, 0], [0, 0, 0.4]]}, {"site": "S", "mean": -2.52, "tensor": [[-2.58, 0, 0], [0, -2.58, 0], [0, 0, -2.4]]}], "infrared_active_frequencies_cm-1": [73, 106, 146, 164], "permittivity_that_each_adds": [1.5, 2.84, 8.06, 1.89], "other_optical_frequencies_cm-1": [82, 94, 230, 296], "highest_polar_longitudinal_frequency_cm-1": 232}, "ground_state": {"method": "r²SCAN", "program": "dft", "energy_above_hull_meV_per_atom": 19, "magnetic_order": "none"}, "notes_on_the_results": {"notes": ["The k-mesh may be coarse for the vibrations. It wasn't refined further, since a small error in their forces would change the static permittivity by under 4%.", "The least direct gap is only 0.74 eV in r²SCAN, whose gaps are usually too narrow, so the electronic permittivity and the figures that follow from it may be too large. In our tests r²SCAN's ε∞ was 7% above measurement in GaAs, but 29% in Cu₂O, whose band edge has d states.", "Of the 14.3 that the ions add to the mean permittivity, 8.06 comes from the vibration at 146 cm⁻¹ (kinetic energy 79% S and 15% Cu), 2.84 from that at 106 cm⁻¹ (58% Ba, 30% Cu and 12% S) and 1.89 from that at 164 cm⁻¹ (68% S and 32% Cu). The lowest vibration that adds 0.1 or more is at 73 cm⁻¹ (53% Ba and 46% Cu), and adds 1.50. The polar vibrations' mean frequency, weighted by what each adds and taken over inverse squares, is 120 cm⁻¹.", "The lowest optical vibration's kinetic energy is 53% Ba and 46% Cu, and the highest one's 100% S.", "The structure's symmetry forbids piezoelectricity.", "The remaining notes are on the crystal's structure and ground state.", "The crystal lies 19 meV per atom above another structure of this formula, one from our own calculations in space group P2_1/c.", "Another structure of this formula, a measured one (COD 1521193) in space group Pnma, lies 9 meV per atom below the crystal."]}, "run_times": {"this_property": ["r²SCAN DFPT Γ-point phonons, permittivity and Born charges with their ground state (5 atoms, 400 k-points, 2,025-point k-mesh for the density and further k-points of its own for the field's response): 40 s on 16 vCPUs (AMD EPYC)."]}}